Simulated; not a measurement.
{"reaction": "TaCl3(OH)2 → TaCl3(OH) + OH", "what": "Loss of OH from trichlorodihydroxotantalum as a radical, in the gas", "ligands": {"OH": "hydroxo"}, "about": "Each species is calculated as one uncharged molecule in vacuum, in its lowest form found, whatever its form in a real solid, liquid or vapour. Molecules are chosen to fill series, and some have never been made.", "series": ["Loss of X from TaCl3X2 as a radical, in the gas", "Loss of OH from Ta(OH)ₙCl₅₋ₙ as a radical, in the gas"], "method": {"program": "Our DFT code, in Gaussian basis sets, with all electrons and scalar relativity (X2C).", "structures": "Shapes, conformers and spins were searched with the learned potential OrbMol-v2. The lowest few of each spin were then relaxed in PBE0-D3(BJ), which also gave the harmonic vibrations. That used x2c-TZVPPall on C and H, and the energies' basis on other atoms.", "energies": "Single points on those structures, each with a search for lower electronic states, in x2c-TZVPPall (quadruple zeta from K on) with added diffuse functions, and with no counterpoise correction. Open shells are unrestricted, and so is a singlet where that lowers it. Each species has the spin that is lowest in ωB97M-V, which is the main method. ωB97M(2) is a double hybrid. Its second-order term can fail badly for a partly filled d shell, above all in the first row.", "CCSD(T)": "On restricted Hartree–Fock orbitals, in x2c-TZVPPall, plus MP2's change on going to x2c-QZVPPall with added diffuse functions. Hf to Hg instead have cc-pwCVTZ-PP and cc-pwCVQZ-PP, with core potentials. The valence is correlated, with any shells just under it, and the rest is frozen. It isn't extrapolated to a complete basis.", "ωB97M-V in PySCF": "A repeat in a second code, PySCF, on the same structures, in def2-TZVPPD, which has core potentials beyond Kr and otherwise no relativity.", "thermal_terms": "An ideal gas at 1 bar, of rigid rotors with PBE0-D3(BJ)'s unscaled harmonic vibrations. The entropy of modes under about 100 cm⁻¹ is damped by Grimme's formula. Only one conformer counts, so entropies and free energies of floppy molecules are rough. All the methods share these terms, and the spin–orbit shift.", "charges_and_bond_orders": "Intrinsic charges and spin populations come from our DFT code's own form of intrinsic atomic orbitals, and bond orders are Wiberg–Mayer indices in similar orbitals.", "spin_orbit_coupling": "Its shift is that of self-consistent two-component PBE0, in a triple-zeta basis with spin–orbit core potentials on heavy atoms. A light degenerate radical has its first-order lowering instead, and a free F, Cl or Br atom has its hydride's shift plus that lowering (an atom's from our DFT code's built-in PBE atom)."}, "check_against_measurements": "This reaction counts as unchecked, as the check had too few cases like it. On 30 measured transition metals' bond enthalpies (nearly all to F, Cl or methyl, and none of them to Zr or Hf), ωB97M-V is off by a mean of 18 kJ/mol (4.8%), and passes the marks that were set beforehand.", "check_of_the_search": "Of 139 random reactions that were searched again, with 2.5 times the effort and other random starts, 0 of 263 species and 2 of 32 saddles came out over 4 kJ/mol lower. The largest fall in a barrier was 41 kJ/mol (13%). The reaction enthalpies moved by a mean of 0.1 kJ/mol (0.04%). That leaves out 1 whose repeat hadn't ended.", "products_less_reactants": {"enthalpy_at_298_K_kJ_per_mol": {"ωB97M-V": 428.9, "PBE0-D3(BJ)": 425.6, "r²SCAN-D4": 437.9, "ωB97M(2)": 440.4, "CCSD(T)": 439.9, "ωB97M-V in PySCF": 429.2}, "agreement": "The 6 values agree on its sign. They span 15 kJ/mol, or 3% of ωB97M-V's.", "its_parts_kJ_per_mol": {"ωB97M-V electronic energy": 441.0, "spin–orbit shift": -3.2, "PBE0-D3(BJ) zero-point energy": -14.0, "heating to 298 K": 5.1}, "PBE0-D3(BJ)_entropy_at_298_K_J_per_mol_K": 166, "ωB97M-V_Gibbs_energy_at_1_bar_kJ_per_mol": {"298 K": 379, "500 K": 346, "700 K": 313}, "D3(BJ)_dispersion's_part_of_PBE0's_value_kJ_per_mol": 6.4}, "the_broken_bond_in_PBE0-D3(BJ)": {"ligand": "OH", "distances_Å": {"Ta–O": 1.871}, "bond_order": 1.06, "relaxed_force_constant_N_per_m": 385, "ligand's_intrinsic_charge_e": -0.29, "ligand's_Bader_charge_e": -0.54, "electronic_energy_to_part_the_unrelaxed_fragments_kJ_per_mol": 520, "their_relaxation_afterwards_kJ_per_mol": {"the rest": -82, "the ligand": 0}}, "ceilings_on_the_rate": {"method": "A rough ceiling, as no path was searched: the equilibrium constant, times the rate at which the two products would rejoin if every collision of hard spheres 5 Å across did so, and at most kT/h. A barrier to rejoining, a change of spin or the need to line up makes the real rate lower, perhaps by powers of ten. It's the forward rate alone, in the high-pressure limit, so a small molecule at a reactor's pressure can be far slower, and a surface far faster. The rates aren't checked against measurements, and an error of 10 kJ/mol changes one 8-fold at 300 °C. The methods share their entropies, whose error can be tenfold too, and isn't in the spread.", "200 °C": {"log10_of_the_rate_per_s": {"ωB97M-V": -28.7, "PBE0-D3(BJ)": -28.3, "r²SCAN-D4": -29.7, "ωB97M(2)": -30.0, "CCSD(T)": -29.9}, "spread_across_methods_in_powers_of_ten": 1.6, "in_ωB97M-V": {"set_by": "the products' parting", "ΔH_kJ_per_mol": 428, "log10_of_the_prefactor_of_exp(−ΔH/RT)_per_s": 18.6}}, "300 °C": {"log10_of_the_rate_per_s": {"ωB97M-V": -20.5, "PBE0-D3(BJ)": -20.2, "r²SCAN-D4": -21.3, "ωB97M(2)": -21.5, "CCSD(T)": -21.5}, "spread_across_methods_in_powers_of_ten": 1.4, "in_ωB97M-V": {"set_by": "the products' parting", "ΔH_kJ_per_mol": 428, "log10_of_the_prefactor_of_exp(−ΔH/RT)_per_s": 18.5}}, "400 °C": {"log10_of_the_rate_per_s": {"ωB97M-V": -14.7, "PBE0-D3(BJ)": -14.5, "r²SCAN-D4": -15.4, "ωB97M(2)": -15.6, "CCSD(T)": -15.6}, "spread_across_methods_in_powers_of_ten": 1.2, "in_ωB97M-V": {"set_by": "the products' parting", "ΔH_kJ_per_mol": 427, "log10_of_the_prefactor_of_exp(−ΔH/RT)_per_s": 18.4}}}, "species": [{"species": "TaCl3(OH)2", "name": "trichlorodihydroxotantalum", "formula": "H2Cl3O2Ta", "spin": "singlet", "starts_relaxed": {"by the learned potential": 32, "by DFT, until clearly higher": 7}, "in_PBE0-D3(BJ)": {"bonds_to_the_centre": [{"ligand": "Cl", "count": 1, "distances_Å": {"Ta–Cl": 2.282}, "bond_order": 1.01, "relaxed_force_constant_N_per_m": 243, "ligand's_intrinsic_charge_e": -0.3}, {"ligand": "Cl", "count": 1, "distances_Å": {"Ta–Cl": 2.375}, "bond_order": 0.79, "relaxed_force_constant_N_per_m": 169, "ligand's_intrinsic_charge_e": -0.42}, {"ligand": "Cl", "count": 1, "distances_Å": {"Ta–Cl": 2.307}, "bond_order": 0.95, "relaxed_force_constant_N_per_m": 235, "ligand's_intrinsic_charge_e": -0.31}, {"ligand": "OH", "count": 2, "distances_Å": {"Ta–O": 1.871}, "bond_order": 1.06, "relaxed_force_constant_N_per_m": 385, "ligand's_intrinsic_charge_e": -0.29}], "angles_degrees": {"Cl–Ta–Cl": [91, 94, 175], "Cl–Ta–O": [87, 91, 118, 119], "O–Ta–O": [123]}, "centre's_charge_e": {"intrinsic": 1.61, "Bader": 2.83}, "dipole_moment_D": 2.09, "highest_filled_level_eV": -8.94, "orbital_gap_eV": 5.83, "zero_point_energy_kJ_per_mol": 80.0, "entropy_at_298_K_J_per_mol_K": 410, "strongest_harmonic_infrared_bands_[cm⁻¹,km/mol]": [[359, 123], [395, 270], [549, 407], [589, 124], [3911, 396]], "atoms_Å": "Ta 0.000 0.000 0.000; Cl -1.281 -1.831 0.463; Cl -1.919 1.399 0.047; Cl 1.966 -1.203 -0.080; O 0.644 1.020 1.430; H 0.246 1.823 1.771; O 0.203 0.523 -1.785; H -0.305 1.202 -2.233"}}, {"species": "TaCl3(OH)", "name": "trichloro(hydroxo)tantalum", "formula": "HCl3OTa", "spin": "doublet", "⟨S²⟩_in_ωB97M-V": 0.752, "starts_relaxed": {"by the learned potential": 24, "by DFT, until clearly higher": 6}, "in_PBE0-D3(BJ)": {"bonds_to_the_centre": [{"ligand": "Cl", "count": 3, "distances_Å": {"Ta–Cl": 2.282}, "bond_order": 1.01, "relaxed_force_constant_N_per_m": 261, "ligand's_intrinsic_charge_e": -0.32}, {"ligand": "OH", "count": 1, "distances_Å": {"Ta–O": 1.863}, "bond_order": 1.11, "relaxed_force_constant_N_per_m": 424, "ligand's_intrinsic_charge_e": -0.29}], "angles_degrees": {"Cl–Ta–Cl": [100, 127], "Cl–Ta–O": [101, 131]}, "centre's_charge_e": {"intrinsic": 1.27, "Bader": 2.32}, "centre's_intrinsic_spin_population": 0.93, "dipole_moment_D": 2.69, "highest_filled_level_eV": -5.63, "orbital_gap_eV": 3.13, "zero_point_energy_kJ_per_mol": 43.4, "entropy_at_298_K_J_per_mol_K": 392, "strongest_harmonic_infrared_bands_[cm⁻¹,km/mol]": [[298, 92], [392, 191], [502, 182], [744, 86], [3930, 274]], "atoms_Å": "Ta 0.000 0.000 0.000; Cl -1.160 1.701 -0.983; Cl -1.470 -0.579 1.650; Cl 1.918 0.181 1.224; O 0.597 -0.949 -1.488; H 0.458 -1.809 -1.882"}}, {"species": "OH", "name": "hydroxyl radical", "formula": "HO", "smiles": "[OH]", "spin": "doublet", "⟨S²⟩_in_ωB97M-V": 0.753}], "run_times": ["search over shapes, conformers and spins, with the learned potential OrbMol-v2, 3 runs (2 to 8 atoms): 14 to 32 s each on 4 vCPUs (AMD EPYC, Intel Xeon).", "PBE0-D3(BJ) relaxations and vibrations, in our DFT code (8 atoms): 624 s on 8 vCPUs (AMD EPYC).", "single points in four functionals, with PBE0's charges and bond orders, in our DFT code (8 atoms): 81 s on 8 vCPUs (AMD EPYC).", "PBE0-D3(BJ) relaxations and vibrations, in our DFT code, 2 runs (2 to 6 atoms): 5 to 1,973 s each on 4 vCPUs (AMD EPYC).", "single points in four functionals, with PBE0's charges and bond orders, in our DFT code, 2 runs (2 to 6 atoms): 8 to 233 s each on 4 vCPUs (AMD EPYC).", "PBE0 single points without and with spin–orbit coupling, in our DFT code, 3 runs (2 to 8 atoms): 4 to 75 s each on 4 vCPUs (AMD EPYC).", "CCSD(T) in a triple-zeta basis, and MP2 in a quadruple-zeta one, in our DFT code, 2 runs (6 to 8 atoms): 78 to 248 s each on 16 vCPUs (AMD EPYC).", "CCSD(T) in a triple-zeta basis, and MP2 in a quadruple-zeta one, in our DFT code (2 atoms): 3 s on 4 vCPUs (AMD EPYC).", "PBE0-D3(BJ) single points of the two unrelaxed fragments, in our DFT code (6 atoms): 22 s on 4 vCPUs (AMD EPYC)."]}